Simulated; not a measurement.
{"fragment": "Rh(MeCp)", "formula": "RhC6H7", "abbreviations": {"MeCp": "methylcyclopentadienyl, C6H7"}, "face": "Rh(100)", "about": "Part of a network of reactions for the thermal atomic layer deposition of Rh on itself. The slab was cut from the crystal at rev-vdW-DF2's lattice (a = 3.811 Å), and is 7.6 Å thick, with its lowest 60% of atoms held. In rev-vdW-DF2 its surface energy is 14% above that of the lowest face that was tried, (111). In rev-vdW-DF2's tests of this slab with Cl, CO and an adatom, a finer k-mesh than the energies' moved an energy of adsorption by up to 0.01 eV (0.6%), a wider cell (where the site was the same) by 0.007 eV (0.4%), and more held layers by 0.02 eV (1.1%), where the percentages are of those energies' mean size.", "method": "Plane-wave PAW DFT. rev-vdW-DF2 made the structures and vibrations, from starts that learned potentials proposed, and r²SCAN+rVV10, optB88-vdW and RPBE are single points on those structures. optB88-vdW is close kin to rev-vdW-DF2, so their agreement shows little, and RPBE has no dispersion, so it binds large fragments too weakly. A star marks what is adsorbed. Each fragment is alone in its cell on a clean face, where a film that grows is crowded and rough. Energies are electronic, with no zero-point energy unless they say so. The slab is Rh80, with its lowest 48 atoms held, in a cell of 1.16 nm² by 25 Å, with a dipole correction. Its k-mesh is 2×2 shifted for structures and 3×3 for energies, which are extrapolated from a Gaussian smearing of 0.2 eV. Each energy had a search for lower electronic states. rev-vdW-DF2's also tested for a magnet, and the other methods have spin only where it found one. Free molecules and solids were relaxed in rev-vdW-DF2 too, in cells and meshes of their own, and each method has one cutoff for them and the slab. Atoms count as bonded within 1.22 times the sum of their covalent radii plus 0.1 Å, and hollows of different stacking aren't told apart. Wavenumbers are with the slab held still, so by the reduced mass the stretch of a bond to one of its atoms is too low, by up to about half where that atom is much the lighter.", "search": "The learned potential PET-MAD relaxed 112 starts, which were made by docking it at random sites. It then tried 96 changes to the lowest. Another learned potential relaxed 144 more starts. DFT relaxed 6 of the proposed structures. Its state came from none of those searches' starts, but from a second search or a saddle's descent.", "known_errors": ["Against 9 binding energies of H, O and small molecules on Ru, Rh and Ir, derived from measurements, the mean absolute error was 0.33 eV (29% of the mean size) in rev-vdW-DF2, 0.49 (43%) in r²SCAN+rVV10, 0.33 (29%) in optB88-vdW and 0.29 (25%) in RPBE. In rev-vdW-DF2, all of them were too strong. RPBE's error is mostly that of NH₃ and two alkanes, which it binds too weakly or not at all. In rev-vdW-DF2, 7 differences between them of over 0.2 eV (0.61 on average) were 25% off, and 100% had the right sign. So rev-vdW-DF2 missed our pass mark (0.2 eV and 25%, with differences under 50% off and 85% right in sign). Trends between faces are barely tested. No measured case had a halogen, a precursor or a large ligand, or was on Mo or a compound.", "In all 26 whole reactions that were checked against tabulated enthalpies (of metal halides, carbonyls and RuO₄), all four methods put the way from the gaseous precursor to the film too far uphill, by a mean 1.6 to 1.9 eV a molecule (47% to 57% of the mean size). Their spread doesn't show this error, and how it's shared among the steps is unknown.", "A random 75 early fragments were searched again, about three times as hard and from another seed. In rev-vdW-DF2 that found a state over 0.1 eV lower (3% of a mean formation energy) in 6 of them, by at most 0.8 eV. The larger ones among them had had about 50 to 65 starts on PET-MAD, where later ones have 112."], "first_starts_that_became_something_else_on_PET-MAD": {"Rh(cyclo[C(CH3)CCHCHCH])* + H*": 2}, "formation_energy_eV": {"reaction": "Rh(solid) + 6 CH4(g) → Rh(MeCp)* + 8.5 H2(g)", "rev-vdW-DF2": 4.58, "r²SCAN+rVV10": 4.99, "optB88-vdW": 4.63, "RPBE": 6.87, "range": "2.29 eV, 43% of their mean size (0.41 eV without RPBE)", "signs": "agree"}, "in_rev-vdW-DF2": {"bonded": "Rh to 4 Rh; C to 1 Rh (×5)", "bonds_to_the_slab_Å": {"Rh1–Rh(s)": [2.48, 2.54, 2.54, 2.58], "C6–Rh(s)": [2.14], "C7–Rh(s)": [2.13], "C9–Rh(s)": [2.22], "C11–Rh(s)": [2.21], "C13–Rh(s)": [2.12]}, "own_bonds_Å": {"Rh1–C2": 2.47, "C2–C6": 1.51, "C6–C7": 1.5, "C7–C9": 1.47, "C9–C11": 1.44, "C6–C13": 1.5, "C11–C13": 1.47}, "bader_charge_e": -0.18, "bader_charges_e": {"Rh1": 0.02, "C2": -0.03, "C6": -0.05, "C7": -0.1, "C9": -0.09, "C11": -0.09, "C13": -0.1}, "work_function_eV": {"clean": 5.37, "with_it": 4.31}, "d_band_centre_of_the_bonded_atoms_when_clean_eV": -1.69, "largest_move_of_a_slab_atom_Å": 0.2, "wavenumbers_cm-1": "79 103 112 116 145 177 222 255 296 319 352 403 579 585 673 748 759 784 793 857 868 908 952 967 970 1027 1087 1166 1216 1286 1296 1298 1341 1408 1423 2741 2811 2905 3005 3006 3079 3091", "poses_and_their_eV_above_it_on_the_structures_mesh": [["Rh to 4 Rh; C to 1 Rh (×5)", 0.0], ["Rh to 4 Rh", 0.24], ["Rh to 4 Rh; C to 1 Rh (×4)", 0.3], ["Rh to 4 Rh; C to 1 Rh (×4)", 0.42], ["Rh to 4 Rh; C to 1 Rh (×5)", 0.5]], "structure_Å": "Rh1 0.00 0.00 1.69; C2 1.39 1.41 3.16; H3 1.71 1.69 4.18; H4 0.30 1.64 3.13; H5 1.58 0.30 3.10; C6 2.16 2.16 2.10; C7 3.64 1.94 2.05; H8 4.06 1.09 2.60; C9 4.28 3.26 2.13; H10 5.30 3.39 2.49; C11 3.27 4.28 2.13; H12 3.41 5.29 2.49; C13 1.95 3.64 2.05; H14 1.10 4.07 2.60; Rh(s) 1.43 -1.29 0.04; Rh(s) 1.48 1.49 0.18; Rh(s) -1.31 -1.31 0.04; Rh(s) -1.29 1.43 0.04; Rh(s) 4.13 1.43 0.05; Rh(s) 4.15 4.16 0.11; Rh(s) 1.43 4.13 0.05"}, "notes_on_the_results": {"doubts": ["It has a ligand that touches its Rh only by another atom than the usual C, which is 3.08 Å away.", "It has a ring that lies on the slab, and holds its Rh by only one carbon, so it's well on the way to splitting."]}, "run_times": ["a search for a fragment's poses with the learned potential PET-MAD (94 atoms): 738 s on 16 vCPUs (AMD EPYC).", "relaxations with a learned potential, and not DFT (94 atoms): 31 s on one shared H100.", "rev-vdW-DF2 relaxation of a slab, 7 runs (80 to 94 atoms): 67 to 657 s each on 16 vCPUs (AMD EPYC, Intel Xeon).", "rev-vdW-DF2 single point on a slab, with a search for lower electronic states, 3 runs (80 to 94 atoms): 36 to 509 s each on 16 vCPUs (AMD EPYC).", "r²SCAN+rVV10 single point on a slab, with a search for lower electronic states, 2 runs (80 to 94 atoms): 157 to 435 s each on 16 vCPUs (AMD EPYC, Intel Xeon).", "optB88-vdW single point on a slab, with a search for lower electronic states, 2 runs (80 to 94 atoms): 129 to 156 s each on 16 vCPUs (Intel Xeon).", "RPBE single point on a slab, with a search for lower electronic states, 2 runs (80 to 94 atoms): 72 to 153 s each on 16 vCPUs (AMD EPYC, Intel Xeon).", "rev-vdW-DF2 force constants of an adsorbate by finite differences in the DFT code, 3 runs (94 atoms): 722 to 797 s each on 16 vCPUs (AMD EPYC, Intel Xeon)."]}